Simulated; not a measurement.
{"formula": "ZrS2", "space_group": "P-3m1", "property": "self-trapping of a carrier as a small polaron", "of": {"carrier": "hole"}, "method": {"name": "r²SCAN+rVV10 supercell at one k-point, searched from several distortions in PBEsol, with the carrier's self-interaction avoided by taking its energy from an orbital of the distorted, neutral cell and its forces from a run with a twentieth of it", "program": "VASP 6.6.1, with our DFT code for the permittivities", "known_error": "In 34 cases in oxides and halides, of which only three were free holes, it agreed with measurement on whether a carrier traps itself."}, "notes": ["A starting distortion around a single atom was calculated for S, and for no other element.", "The remaining notes are on the crystal's structure and ground state.", "A crystal with this formula and space group has been made, but this one began from another, predicted structure, and needn't have the same arrangement of atoms.", "The gap in r²SCAN+rVV10 is typically 20 to 30% too narrow, by our tests."], "values": {"trapping_energy_eV": 0.0}, "structure": {"cell": {"a": 3.674, "c": 5.862}, "sites": [["Zr", "1a", 0, 0, 0], ["S", "2d", "1/3", "2/3", 0.2461]], "relaxed_in": "r²SCAN+rVV10", "starting_structure": "a guess, made by putting other elements into another crystal's structure, and relaxing or resizing it with learned potentials"}, "ground_state": {"method": "r²SCAN+rVV10", "program": "our DFT code", "energy_above_hull_meV_per_atom": 0, "magnetic_order": "none"}, "notes_on_the_results": {"notes": ["The supercell has 54 atoms, and its images lie 11.0 Å apart. In that cell, at one mean-value k-point, away from Γ, VASP relaxed three starting distortions with PBEsol, in which none bound the hole, and then the likeliest of them with r²SCAN+rVV10. In r²SCAN+rVV10, at that k-point, the undistorted cell's highest filled orbital is 96% on S, counting only what lies within spheres about the atoms.", "No self-trapped hole was found. From the likeliest starting structure it spread too far to count as localised in both functionals, even when the forces that it exerts on the atoms were artificially increased. So the trapping energy is given as 0. A large polaron, wider than the cell, isn't ruled out.", "The remaining notes are on the crystal's structure and ground state.", "The crystal's relaxation began in space group P-3m1 with 9 atoms in the primitive cell, and ended within 0.03 Å of a smaller cell in that group."]}, "run_times": {"this_property": ["Our DFT code, r²SCAN single point, 2 runs (3 atoms): 3 s (144 k-points) and 4 s (700 k-points) on 4 vCPUs (AMD EPYC).", "Our DFT code, r²SCAN single point with band energies, 2 runs (3 atoms, 144 k-points): 4 s (bands at 41 k-points) and 6 s (bands at 127 k-points) on 4 vCPUs (AMD EPYC).", "Our DFT code, r²SCAN DFPT Γ-point phonons, permittivity and Born charges with their ground state (3 atoms, 288 k-points, further k-points of its own for the field's response): 17 s on 4 vCPUs (Intel Xeon).", "pydefect, finite-size charge corrections, 2 runs: 3 to 4 s each on 4 vCPUs (Intel Xeon)."]}}